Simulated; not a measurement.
{"formula": "Zr3InB", "space_group": "Pm-3m", "property": "Bader charges", "method": {"name": "r²SCAN, with Bader's analysis of the density", "program": "our DFT code", "known_error": "In our tests on over 100 crystals, our DFT code's and VASP's mean charges of an element differed by 0.01 e in the median, and by about 0.3 e at most, in perchlorates, where our DFT code's match a calculation with all the electrons."}, "notes": ["A Bader charge is not an oxidation state: in a salt it's usually smaller, and in an alloy it also counts how the atoms share the space.", "Our own script averages the atoms' charges, and gives any maximum of the density on a bond between two like atoms of a non-metal or metalloid to those atoms.", "Electrons between the atoms, as in an electride, count as an atom's unless the density has a maximum there."], "values": {"mean_charges_e": {"Zr": 1.33, "In": -1.61, "B": -2.38}, "mean_basin_volumes_Å3": {"Zr": 16.7, "In": 33.6, "B": 17.2}}, "structure": {"cell": {"a": 4.658}, "sites": [["Zr", "3c", 0, 0.5, 0.5], ["In", "1a", 0, 0, 0], ["B", "1b", 0.5, 0.5, 0.5]], "relaxed_in": "r²SCAN", "starting_structure": "a calculated one from the Alexandria database"}, "ground_state": {"method": "r²SCAN", "program": "our DFT code", "energy_above_hull_meV_per_atom": 39, "magnetic_order": "none"}, "run_times": {"this_property": ["Our DFT code, r²SCAN single point with Bader charges (5 atoms, 864 k-points): 23 s on 4 vCPUs (Intel Xeon)."]}}